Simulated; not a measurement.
{"formula": "C15H13Cl2NO2", "space_group": "P-1", "property": "band gap", "method": {"name": "HSE06, without phonons or spin–orbit coupling, but for the values that name the coupling", "program": "dft", "known_error": ""}, "notes": ["Coordinates of k are in the reciprocal axes of the conventional cell."], "structure": {"cell": {"a": 8.272, "b": 9.43, "c": 10.006, "alpha": 114.32, "beta": 102.26, "gamma": 102}, "sites": [["C", "2i", 0.0315, 0.3658, 0.2723], ["C", "2i", 0.0194, 0.1665, 0.7674], ["C", "2i", 0.0308, 0.9168, 0.1526], ["C", "2i", 0.0432, 0.7976, 0.4743], ["C", "2i", 0.1048, 0.6509, 0.4418], ["C", "2i", 0.0948, 0.8788, 0.3804], ["C", "2i", 0.1938, 0.0375, 0.2148], ["C", "2i", 0.259, -0.0014, 0.4393], ["C", "2i", 0.2963, 0.3538, 0.9788], ["C", "2i", 0.3105, 0.0784, 0.3578], ["C", "2i", 0.3316, 0.5135, 0.099], ["C", "2i", 0.3921, 0.2604, 0.0154], ["C", "2i", 0.4648, 0.5247, 0.72], ["C", "2i", 0.4492, 0.5745, 0.2468], ["C", "2i", 0.492, 0.6817, 0.8362], ["H", "2i", 0.0914, 0.3534, 0.3731], ["H", "2i", 0.0561, 0.1174, 0.9613], ["H", "2i", 0.0897, 0.7361, 0.8042], ["H", "2i", 0.1057, 0.8847, 0.5977], ["H", "2i", 0.0987, 0.2405, 0.5524], ["H", "2i", 0.1246, 0.3719, 0.2109], ["H", "2i", 0.1673, 0.3892, 0.8067], ["H", "2i", 0.2324, 0.0978, 0.1493], ["H", "2i", 0.3462, 0.0296, 0.5524], ["H", "2i", 0.3761, 0.4812, 0.6041], ["H", "2i", 0.4394, 0.1698, 0.4034], ["H", "2i", 0.4229, 0.7588, 0.8125], ["H", "2i", 0.4683, 0.6974, 0.335], ["O", "2i", 0.0162, 0.4868, 0.6796], ["O", "2i", 0.2453, 0.6551, 0.5127], ["N", "2i", 0.1782, 0.2965, 0.8309], ["Cl", "2i", 0.2215, 0.6386, 0.0642], ["Cl", "2i", 0.3695, 0.0683, 0.8704]], "relaxed_in": "r²SCAN+rVV10", "starting_structure": "a measured one from the Crystallography Open Database"}, "values": {"band_gap_eV": 3.99, "gap_type": "indirect", "valence_top_at": "zone-boundary point k = (0.5, 0, 0)", "conduction_bottom_at": "zone-boundary point k = (0, 0, 0.5)", "least_direct_gap_eV": 4.04, "least_direct_gap_at": "zone-boundary point k = (0, 0, 0.5)", "band_gap_with_spin_orbit_eV": 3.99}, "ground_state": {"method": "r²SCAN+rVV10", "program": "dft", "energy_above_hull_meV_per_atom": 249, "band_gap_eV": 3.24, "magnetic_order": "none"}, "notes_on_the_results": {"notes": ["Spin–orbit coupling doesn't change the gap in r²SCAN on this structure, and so is taken not to change HSE06's.", "The remaining notes are on the crystal's structure and ground state.", "Its volume ends 6% smaller than in the measured structure from which it began. The calculation leaves out thermal and zero-point expansion."]}, "run_times": {"this_property": ["HSE06 single point with band energies (66 atoms, 12 k-points, bands at 6 k-points): 38 s on 32 vCPUs (Intel Xeon).", "r²SCAN single point, 2 runs (66 atoms): 9 s (18 k-points) and 29 s (72 k-points) on 16 vCPUs (Intel Xeon).", "r²SCAN single point with band energies, 2 runs (66 atoms, 18 k-points): 30 s (bands at 29 k-points) and 44 s (bands at 69 k-points) on 16 vCPUs (Intel Xeon).", "r²SCAN+SOC single point with band energies (66 atoms, 18 k-points, with a search for the band edges over many further k-points): 84 s on 16 vCPUs (Intel Xeon).", "Together these used 73 vCPU-minutes.", "Of these, the runs added for a study of the band edges with spin–orbit coupling (methods run: r²SCAN, r²SCAN+SOC) used 52 vCPU-minutes.", "A calculation may also rest on runs that weren't added for it."]}}